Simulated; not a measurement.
{"step": "CH3CHCHC* → CH3CCHC* + H*", "face": "CoSi₂(110)", "about": "Part of a network of reactions for the thermal atomic layer deposition of CoSi2 on itself. The slab was cut from the crystal at rev-vdW-DF2's lattice (a = 5.349 Å), and is 7.6 Å thick, with its lowest 60% of atoms held and Co and Si outermost. In rev-vdW-DF2 its surface energy is 16% above that of the lowest face that was tried, (111), at chemical potentials midway between those of the film's equilibria with its two neighbouring solids. In rev-vdW-DF2's tests of this slab with Cl, CO and an adatom, a finer k-mesh than the energies' moved an energy of adsorption by up to 0.03 eV (1.8%), a wider cell (where the site was the same) by 0.02 eV (1.3%), and more held layers by 0.03 eV (1.8%), where the percentages are of those energies' mean size.", "method": "Plane-wave PAW DFT in our DFT code. rev-vdW-DF2 made the structures and vibrations, from starts that learned potentials proposed, and r²SCAN+rVV10, optB88-vdW and RPBE are single points on those structures. optB88-vdW is close kin to rev-vdW-DF2, so their agreement shows little, and RPBE has no dispersion, so it binds large fragments too weakly. A star marks what is adsorbed. Each fragment is alone in its cell on a clean face, where a film that grows is crowded and rough. Energies are electronic, with no zero-point energy unless they say so. The slab is Co30Si60, with its lowest 54 atoms held, in a cell of 1.21 nm² by 25 Å, with a dipole correction. Its k-mesh is 2×2 shifted for structures and 3×3 shifted for energies, which are extrapolated from a Gaussian smearing of 0.2 eV. Each energy had a search for lower electronic states. rev-vdW-DF2's also tested for a magnet, and the other methods have spin only where it found one. Wavenumbers are with the slab held still, so by the reduced mass the stretch of a bond to one of its atoms is too low, by up to about half where that atom is much the lighter. Reactants and products are each at their lowest found, and apart, from runs that aren't among those timed here. Atoms count as bonded within 1.22 times the sum of their covalent radii plus 0.1 Å, and hollows of different stacking aren't told apart.", "search": "The learned potential PET-MAD began 18 scans and 40 guesses with the bonds half made, and refined the lowest, which it also tried at 24 other places. Another learned potential climbed from 32 copies of the lowest tops. DFT tried 2 of the lowest paths, and a lower one may exist. Moves between sites and conformers are taken to be faster than the step. One calculator jumped between all these structures, which is the likely cause of any warning on its trajectory's energy.", "known_errors": ["Against 15 barriers of small molecules on Ru, Rh, Ir and NiAl, derived from measurements (three are those of functionals that match molecular beams, one of them RPBE), the mean absolute error was 0.41 eV (46% of the mean size) in rev-vdW-DF2, 0.50 (55%) in r²SCAN+rVV10, 0.35 (39%) in optB88-vdW and 0.16 (18%) in RPBE. On average rev-vdW-DF2 put the 7 from the gas 0.56 eV (77%) too low, the 5 splittings on the surface 0.29 eV (31%) too low and the 3 recombinations 0.28 eV (22%) too high. In rev-vdW-DF2, 29 differences between them of over 0.2 eV (0.87 on average) were 58% off, and 86% had the right sign. So rev-vdW-DF2 missed our pass mark (0.2 eV and 25%, with differences under 50% off and 85% right in sign). RPBE met it. Trends between faces are barely tested. No measured case had a halogen, a precursor or a large ligand, or was on Mo or a silicide.", "A random 162 steps were searched again on PET-MAD alone, about three times as hard and from another seed. In rev-vdW-DF2 its top was over 0.1 eV lower (about 14% of a typical barrier) in 24, and that much higher in 11. Only 10 of the lower ones were converged saddles that lead to the products, and those were at most 0.5 eV lower.", "As a test of the program alone, VASP made r²SCAN+rVV10 single points on the same structures for 1099 steps of smaller fragments without spin. Its barriers differed from our DFT code's by a mean 0.004 eV (0.6% of their mean size), and by at most 0.03."], "outcome": "The top is a saddle that was converged on DFT's forces, with a negative curvature along its mode. DFT relaxations from its two sides gave the structures before and after it. Those could stop at 0.05 eV/Å, so either may be a shelf and no true minimum.", "top_above_the_reactants_eV": {"rev-vdW-DF2": 0.48, "r²SCAN+rVV10": 0.59, "optB88-vdW": 0.49, "RPBE": 0.74, "range": "0.26 eV, 45% of their mean size (0.11 eV without RPBE)"}, "reaction_energy_eV": {"rev-vdW-DF2": 0.06, "r²SCAN+rVV10": 0.12, "optB88-vdW": 0.06, "RPBE": 0.29, "range": "0.23 eV, 174% of their mean size (0.06 eV without RPBE)", "signs": "agree"}, "rates": {"about": "By transition-state theory, at kT/h over the highest in free energy of the top and the two sides, with no tunnelling, diffusion or count of equivalent paths. Where two fragments meet, a constant is per site, and is to be multiplied by both coverages. The adsorbate's atoms vibrate harmonically on a rigid slab, with imaginary modes and those under 50 cm⁻¹ raised to that, which understates the entropy of what is loosely bound.", "°C": [200, 300, 400], "forward": {"rev-vdW-DF2_zero_point_change_to_the_top_eV": -0.15, "rev-vdW-DF2_prefactor_over_the_top_at_300_°C_per_s": "3.0e+12", "log10_rate_constant_per_s": {"rev-vdW-DF2": [8.9, 9.6, 10.1], "r²SCAN+rVV10": [7.8, 8.7, 9.3], "optB88-vdW": [8.9, 9.5, 10.0], "RPBE": [6.1, 7.3, 8.1], "range": [2.8, 2.3, 2.0], "range_without_RPBE": [1.1, 0.9, 0.8]}}, "backward": {"rev-vdW-DF2_zero_point_change_to_the_top_eV": -0.02, "rev-vdW-DF2_prefactor_over_the_top_at_300_°C_per_s": "8.2e+12", "log10_rate_constant_per_s": {"rev-vdW-DF2": [8.6, 9.4, 9.9], "r²SCAN+rVV10": [8.1, 9.0, 9.6], "optB88-vdW": [8.4, 9.3, 9.8], "RPBE": [8.2, 9.1, 9.7], "range": [0.5, 0.4, 0.3], "range_without_RPBE": [0.5, 0.4, 0.3]}}}, "in_rev-vdW-DF2": {"apart": {"CH3CHCHC*": "C to 2 Co and 2 Si; C to 1 Co (×2)", "CH3CCHC*": "C to 1 Co and 1 Si; C to 2 Si", "H*": "H to 1 Co and 1 Si"}, "along_the_path": {"before": {"eV_against_the_top_on_the_structures_mesh": -0.47, "parting_C4–H5_Å": 1.16, "bonded": "C to 2 Si; C to 1 Co and 1 Si; H to 1 Co"}, "top": {"eV_against_the_top_on_the_structures_mesh": 0.0, "parting_C4–H5_Å": 1.8, "bonded": "C to 2 Si; C to 1 Co and 1 Si; H to 1 Co"}, "after": {"eV_against_the_top_on_the_structures_mesh": -0.25, "parting_C4–H5_Å": 2.79, "bonded": "C to 2 Si; C to 1 Co and 1 Si; H to 1 Co and 1 Si"}}, "at_the_top": {"bonds_to_the_slab_Å": {"C1–Si(s)": [1.86, 1.88], "C4–Si(s)": [1.94], "C4–Co(s)": [2.1], "H5–Co(s)": [1.5]}, "own_bonds_Å": {"C1–C2": 1.37, "C2–H3": 1.1, "C2–C4": 1.47, "C4–C6": 1.52, "C6–H7": 1.1, "C6–H8": 1.1, "C6–H9": 1.1}, "bader_charge_e": -2.07, "bader_charges_e": {"C1": -1.37, "C2": -0.03, "H3": 0.03, "C4": -0.68, "H5": -0.08, "C6": 0.03, "H7": 0.01, "H8": 0.01, "H9": 0.01}, "work_function_eV": {"clean": 5.09, "with_it": 4.8}, "d_band_centre_of_the_bonded_atoms_when_clean_eV": -1.17, "largest_move_of_a_slab_atom_Å": 0.19, "wavenumbers_cm-1": "623i 145 184 223 249 289 338 442 460 524 535 722 808 910 997 1039 1149 1224 1352 1414 1421 1432 1946 2921 2941 2976 3004", "structure_Å": "C1 0.00 0.00 1.02; C2 -0.23 1.19 1.67; H3 -1.13 1.31 2.29; C4 0.63 2.37 1.56; H5 2.34 1.79 1.56; C6 0.79 3.18 2.84; H7 -0.21 3.43 3.25; H8 1.32 4.12 2.67; H9 1.33 2.60 3.60; Si(s) -1.25 -0.99 0.03; Si(s) 1.50 -0.08 -0.08; Co(s) 2.15 2.15 0.12; Si(s) 0.20 3.47 0.02"}}, "run_times": ["a search for a fragment's poses with the learned potential PET-MAD (99 atoms): 549 s on 16 vCPUs (Intel Xeon).", "a search for a step's saddles with the learned potential PET-MAD (99 atoms): 804 s on 16 vCPUs (AMD EPYC).", "rev-vdW-DF2 search for a saddle and its ends in our DFT code, with the learned potential PET-MAD choosing the steps (99 atoms): 643 s on 16 vCPUs (AMD EPYC).", "rev-vdW-DF2 relaxation of a slab in our DFT code (90 atoms): 25 s on 16 vCPUs (AMD EPYC).", "rev-vdW-DF2 single point on a slab in our DFT code, with a search for lower electronic states, 3 runs (90 to 99 atoms): 59 to 470 s each on 16 vCPUs (AMD EPYC, Intel Xeon).", "r²SCAN+rVV10 single point on a slab in our DFT code, with a search for lower electronic states, 2 runs (90 to 99 atoms): 132 to 308 s each on 16 vCPUs (AMD EPYC, Intel Xeon).", "optB88-vdW single point on a slab in our DFT code, with a search for lower electronic states, 2 runs (90 to 99 atoms): 127 to 154 s each on 16 vCPUs (Intel Xeon).", "RPBE single point on a slab in our DFT code, with a search for lower electronic states, 2 runs (90 to 99 atoms): 38 to 90 s each on 16 vCPUs (AMD EPYC, Intel Xeon).", "searches for saddles and their ends with a learned potential, and not DFT (99 atoms): 22 s on one shared H100.", "rev-vdW-DF2 force constants of an adsorbate by finite differences in our DFT code, 2 runs (99 atoms): 699 to 1,302 s each on 16 vCPUs (Intel Xeon)."]}